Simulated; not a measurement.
{"formula": "Ra2PtPuO6", "space_group": "Fm-3m", "property": "magnetic ground state among collinear orders", "method": {"name": "r²SCAN+U (U = 1 eV on Pu)", "program": "dft", "known_error": "Our tests don't give its error for the magnetic order of a compound of Np or Pu, and it can choose the wrong order, or give one to a crystal that really has none."}, "notes": ["The moments are spins alone, and a site's is that within a sphere whose radius is about 0.4 of its atom's shortest bond.", "The values with spin–orbit coupling rest on a further run, with no atom moved and the spins started along c. All the others leave it out. A small change in an actinide's spin doesn't show that the coupling matters little.", "Nearly all the compounds of Ra from which the hull is built are copies of like elements' compounds, so a missing competing phase is likelier than usual.", "The moments on plutonium are the spins alone, without the orbital moment, which opposes the spin and is usually as large or larger. The real moments on plutonium, and their order, may be quite different, or they may vanish."], "caution": "Some of these results are doubtful; see the notes after them.", "structure": {"cell": {"a": 8.503}, "sites": [["Ra", "8c", 0.25, 0.25, 0.25], ["Pt", "4a", 0, 0, 0], ["Pu", "4b", 0.5, 0.5, 0.5], ["O", "24e", 0.2397, 0, 0]], "relaxed_in": "r²SCAN+U (U = 1 eV on Pu)", "starting_structure": "a guess, made by putting other elements into another crystal's structure, with its cell estimated from like compounds, by learned potentials and a fit to DFT's volumes"}, "values": {"magnetic_order": "ferromagnetic", "kind_of_order_is_decided_in_this_method": false, "net_moment_μB_per_formula_unit": 4.0, "magnetisation_T": 0.3, "site_moments_μB": {"Pu": 3.5}, "with_spin_orbit": {"sizes_of_spin_moments_μB": {"Pu": 3.32}, "net_spin_moment_μB_per_formula_unit": 3.84}, "without_it_on_the_same_k_points": {"sizes_of_spin_moments_μB": {"Pu": 3.5}, "net_spin_moment_μB_per_formula_unit": 4.0}, "list_of_orders": [{"order": "parallel spins", "energy_meV_per_magnetic_atom": 0}, {"order": "spins opposed in 2/3 of the Pu–Pu pairs at 6.01 Å", "energy_meV_per_magnetic_atom": 0.3}, {"order": "spins opposed in 1/4 of the Pu–Pu pairs at 6.01 Å", "energy_meV_per_magnetic_atom": 2.9}, {"order": "spins opposed in half of the Pu–Pu pairs at 6.01 Å", "energy_meV_per_magnetic_atom": 5.1}]}, "ground_state": {"method": "r²SCAN+U", "program": "dft", "energy_above_hull_meV_per_atom": 0}, "notes_on_the_results": {"notes": ["By their coarse meshes of k-points, the list's energies can be several meV off.", "The magnetic order is undecided, since the lowest states are too close to rank with confidence. One of them has opposed spins and no net moment, and the values are for another.", "No state is clearly lower than this one, of those found from five collinear starts. The list's distances and energies, per Pu, are from rougher runs with fewer k-points, on the structure relaxed from parallel spins. With the two compared states relaxed and with the full k-points, the best other state lies 0.2 meV per Pu lower. That is so slight that parallel spins are shown by convention. The gap depends on the order: in r²SCAN+U and on the same k-points, another state, with opposed spins and no net moment, has a gap that is 0.07 eV wider.", "An order of the f orbitals shifts atoms by up to 0.02 Å, which is averaged out in the structure that is given.", "The electrons with a U may settle in several states, and this is the lowest that a search found in this cell. The orbitals with a U have less symmetry than the starting structure, and the atoms were free to follow. A run that starts from free atoms' orbitals, with high parallel spins, ends instead in another insulating state. Before DFT's relaxation, which may have begun from a structure that a learned potential had relaxed, that lies 52 meV per atom above the lowest state that a search of the orbitals finds."]}}